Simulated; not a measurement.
{"formula": "Ti2O3", "space_group": "C2/m", "property": "effective masses", "method": {"name": "r²SCAN+U without spin–orbit coupling or phonons, as the bare bands' conductivity masses, averaged over each edge's carriers at 300 K", "program": "The DFT code and BoltzTraP2 26.3.1"}, "notes": ["A carrier's mass is the harmonic mean over directions.", "The distance to the next band is the least at one k-point, among the states within 0.1 eV of the edge.", "The masses are averaged over magnetic domains.", "The moments are held in their order, which a real crystal may have lost at 300 K. Another order, even of nearly the same energy, can halve or double a heavy mass.", "These masses can depend strongly on the U, and with the same U two codes differed by a quarter in one of our tests. Real carriers in such a crystal may hop as small polarons, which are left out.", "The remaining notes are on the crystal's structure and ground state.", "r²SCAN+U can choose the wrong magnetic order, or give one to a crystal that really has none.", "A U can give moments to a compound with one d electron that really has none, as it does the metal SrVO₃, and VO₂, whose ions really pair."], "caution": "Some of these results are doubtful; see the notes after them.", "structure": {"cell": {"a": 11.485, "b": 3.039, "c": 6.629, "beta": 106.42}, "sites": [["Ti", "4i", 0.1422, 0, 0.3242], ["Ti", "4i", 0.3542, 0, 0.1769], ["O", "4i", 0.162, 0, 0.0397], ["O", "4i", 0.2058, 0, 0.6373], ["O", "4i", 0.4759, 0, 0.7098]], "relaxed_in": "r²SCAN+U (U = 1.4 eV on Ti)", "starting_structure": "a calculated one from the Open Quantum Materials Database"}, "values": {"electron_mass_mₑ": 1.7, "electron_masses_by_direction_mₑ": {"at 6° from c": 1.3, "along b": 1.8, "at 6° from the normal to the bc plane": 2.3}, "electron_density_of_states_mass_mₑ": 2.6, "effective_density_of_conduction_states_at_300_K_per_cm3": 1e+20, "distance_to_the_next_conduction_band_of_its_spin_eV": 0.39, "hole_mass_mₑ": 15, "hole_masses_by_direction_mₑ": {"normal to the bc plane": 11, "along b": 14, "along c": 24}, "hole_density_of_states_mass_mₑ": 16, "effective_density_of_valence_states_at_300_K_per_cm3": 1.6e+21, "distance_to_the_next_valence_band_of_its_spin_eV": 0.0}, "ground_state": {"method": "r²SCAN+U", "program": "dft", "energy_above_hull_meV_per_atom": 9, "magnetic_order": "antiferromagnetic"}, "notes_on_the_results": {"notes": ["The gap of these bands, 1.05 eV, is well under HSE06's, 1.86, but HSE06 can overstate the gaps of such compounds, so either may be the nearer.", "The magnetic cell is twice as large as the crystal's primitive cell. That folds the bands, so the next band can be the same one, brought from another wavevector.", "The remaining notes are on the crystal's structure and ground state.", "The crystal lies 9 meV per atom above another structure of this formula, one from OQMD in space group Immm."], "on_the_method": {"known_error": "We have no test on magnets or on bands as narrow as its holes', whose masses depend strongly on the functional and the U, and whose real carriers often hop as small polarons."}}, "run_times": {"this_property": ["r²SCAN+U single point with band energies, 6 runs (20 atoms, 240 k-points, spin-polarised): from 38 s (bands at 2 k-points) to 2.1 min (bands at 320 k-points) on 16 vCPUs (Intel Xeon), summing to 7.3 min.", "BoltzTraP2, band interpolation and Boltzmann transport (20 atoms, 12 bands, 621 irreducible k-points): 13 s on 4 vCPUs (Intel Xeon).", "Together these used 2.0 vCPU-hours."]}}